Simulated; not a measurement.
{"formula": "KZnF3", "space_group": "Pm-3m", "property": "the elastic constants, and the bulk, shear and Young's moduli", "method": {"name": "small strains, starting from the crystal as relaxed in LDA", "program": "our DFT code", "run_in": "LDA", "as_run": ["Our DFT code strained the relaxed crystal, in LDA."], "in_general": "The cell is strained slightly along each independent direction, its atoms are relaxed, and the elastic constants are read from the stresses, in the ground state's own method and magnetic order. The moduli are Hill's means for a dense polycrystal at 0 K. They say how a perfect crystal gives at first, and nothing of when it yields or breaks. Our DFT code, VASP or ABINIT gives the forces and stresses, and our own scripts fit the constants to them. Outside our DFT code they also relax the atoms, and they correct VASP's stress for its cutoff."}, "notes": ["Our DFT code strained the relaxed crystal, in LDA."], "structure": {"cell": {"a": 3.973}, "sites": [["K", "1a", 0, 0, 0], ["Zn", "1b", 0.5, 0.5, 0.5], ["F", "3c", 0, 0.5, 0.5]], "relaxed_in": "LDA", "starting_structure": "a measured one from the Crystallography Open Database"}, "values": {"bulk_modulus_in_GPa": 96, "shear_modulus_in_GPa": 41, "Young's_modulus_in_GPa": 108}, "notes_on_the_results": {"notes": ["Elastic constants in GPa (atoms relaxed under strains of about 1%): C₁₁ = 164, C₁₂ = 61.5, C₄₄ = 35.2.", "A polycrystal, by Hill's mean: bulk modulus 95.7 GPa, shear modulus 41.0 GPa, Young's modulus 108 GPa, Poisson's ratio 0.31."]}, "run_times": {"this_calculation": ["Our DFT code, LDA relaxation in a fixed cell for the elastic constants, 2 runs (5 atoms, 250 k-points, 1 step): 3 s each on 4 vCPUs."]}}